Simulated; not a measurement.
{"formula": "Ba2Zn4AlSi3", "space_group": "P-4m2", "property": "Bader charges", "method": {"name": "r²SCAN, with Bader's analysis of the density", "program": "our DFT code", "known_error": "In our tests on over 100 crystals, our DFT code's and VASP's mean charges of an element differed by 0.01 e in the median, and by about 0.3 e at most, in perchlorates, where our DFT code's match a calculation with all the electrons."}, "notes": ["Sites are numbered by element in the order of the structure's list, and are given only where an element's atoms differ by 0.05 e or more.", "A Bader charge is not an oxidation state: in a salt it's usually smaller, and in an alloy it also counts how the atoms share the space.", "Our own script averages the atoms' charges, and gives any maximum of the density on a bond between two like atoms of a non-metal or metalloid to those atoms.", "Electrons between the atoms, as in an electride, count as an atom's unless the density has a maximum there."], "values": {"mean_charges_e": {"Ba": 1.2, "Zn": -0.15, "Al": 0.52, "Si": -0.77}, "charges_of_unlike_sites_e": {"Zn1": 0.1, "Zn2": 0.1, "Zn3": -0.4, "Si1": -0.67, "Si2": -0.82}, "mean_basin_volumes_Å3": {"Ba": 24.8, "Zn": 17.6, "Al": 17.1, "Si": 23.6}}, "structure": {"cell": {"a": 4.395, "c": 10.774}, "sites": [["Ba", "2g", 0, 0.5, 0.2417], ["Zn", "1a", 0, 0, 0], ["Zn", "1b", 0.5, 0.5, 0], ["Zn", "2g", 0, 0.5, 0.6348], ["Al", "1c", 0.5, 0.5, 0.5], ["Si", "1d", 0, 0, 0.5], ["Si", "2g", 0, 0.5, 0.8731]], "relaxed_in": "r²SCAN", "starting_structure": "a calculated one from the Alexandria database"}, "ground_state": {"method": "r²SCAN", "program": "our DFT code", "energy_above_hull_meV_per_atom": 43, "magnetic_order": "none"}, "run_times": {"this_property": ["Our DFT code, r²SCAN single point with Bader charges (10 atoms, 432 k-points): 31 s on 4 vCPUs (AMD EPYC)."]}}